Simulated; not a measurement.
{"formula": "MgCo6As2P2", "space_group": "Amm2", "property": "orbital make-up of the electronic states", "method": {"name": "r²SCAN, with Löwdin's projections of the states", "program": "our DFT code", "known_error": "In our tests on 61 crystals, our DFT code and VASP agreed within 0.05 eV on a centre and 1 point on a share nine times in ten, but another choice of orbitals often changes a share by 10 to 60% of itself, and typically moves a centre by 0.1 eV, or by 0.3 for an early metal's d and 0.7 for a metal's p."}, "notes": ["Our DFT code projects the states on free atoms' orbitals, made orthogonal by Löwdin's method, and our own script averages over energy, so counts and shares are approximate.", "A shell's centre is the mean energy of the middle 80% of its filled states, over all its element's atoms, and its marks are the means around their 10% and 90% points. Its count includes its share of the bonds, so a formally empty shell has one too.", "Energies are from the Fermi level, and states are counted down to −12 eV, or −17 for As 4s, As 4p and P 3p. A shell may have gaps between its marks, so its centre is a mean and needn't be a level. Weight in a distant band can pull a mark far out, and the centre too.", "Densities of states are of both spins, and are converged to about 5%, except beside narrow peaks and in dips. Those at the Fermi level are averaged over about 0.1 eV, so beside a steep edge they take in its tail.", "The rest of the states lies in shells that aren't named, such as most elements' outer s, or in no orbital, as between the atoms. Most metals' empty p shells aren't projected on, so their neighbours' counts and shares take in part of that weight.", "The remaining notes are on the crystal's structure and ground state.", "r²SCAN puts the magnetic metals Cr, Fe and Co too low in energy beside many of their compounds, so one that has been made can seem unstable, most of all where that element is among its competing phases.", "r²SCAN can give a metal moments that are too large, or that the real one lacks, and can choose the wrong order."], "caution": "The crystal's structure or ground state is in some doubt; see the notes after the results.", "values": {"filled_shells": {"Co 3d": {"electrons_per_atom": 8.0, "centre_eV": -2.09, "lower_mark_eV": -4.6, "upper_mark_eV": -0.7}, "As 4s": {"electrons_per_atom": 1.6, "centre_eV": -12.31, "lower_mark_eV": -13.9, "upper_mark_eV": -7.4}, "As 4p": {"electrons_per_atom": 3.9, "centre_eV": -4.81, "lower_mark_eV": -7.3, "upper_mark_eV": -1.8}, "P 3p": {"electrons_per_atom": 3.8, "centre_eV": -5.63, "lower_mark_eV": -7.6, "upper_mark_eV": -2.7}}, "states_at_the_fermi_level_per_eV_per_atom": 0.36, "mean_states_per_eV_per_atom_in_ranges_from_the_fermi_level": {"−1.5 to 0 eV": 1.24, "−0.3 to 0 eV": 0.5, "0 to 0.3 eV": 0.36, "0 to 1.5 eV": 0.49}, "shares_at_the_fermi_level_percent": {"Co 3d": 78, "As 4p": 9, "P 3p": 7, "As 4s": 1, "the rest": 5}, "states_at_the_fermi_level_per_eV_per_atom_of_its_element": {"Co 3d": 0.51, "As 4s": 0.017, "As 4p": 0.17, "P 3p": 0.14}}, "structure": {"cell": {"a": 3.417, "b": 6.6, "c": 11.649}, "sites": [["Mg", "2a", 0, 0, 0], ["Co", "2a", 0, 0, 0.4563], ["Co", "2b", 0.5, 0, 0.7764], ["Co", "4d", 0, 0.1948, 0.2466], ["Co", "4e", 0.5, 0.2016, 0.5907], ["As", "4e", 0.5, 0.2282, 0.3952], ["P", "2a", 0, 0, 0.6512], ["P", "2b", 0.5, 0, 0.1738]], "relaxed_in": "r²SCAN", "starting_structure": "a calculated one from the Open Quantum Materials Database"}, "ground_state": {"method": "r²SCAN", "program": "our DFT code", "energy_above_hull_meV_per_atom": 48, "magnetic_order": "antiferromagnetic", "kind_of_order_is_decided_in_this_method": false}, "notes_on_the_results": {"notes": ["Within 1.5 eV of the Fermi level the density of states, per eV and atom and averaged over about 0.1 eV, is highest (2.15) at −1.40 eV. It stays above half of that from −1.98 to −0.73 eV, which reaches beyond those 1.5 eV. Within 1.5 eV of the Fermi level it is lowest (0.31) at +0.10 eV.", "The remaining notes are on the crystal's structure and ground state.", "The magnetic order is undecided, since the lowest states are too close to rank with confidence."]}, "run_times": {"this_property": ["Our DFT code, r²SCAN single point with density of states (22 atoms, 180 k-points, 1,140-point k-mesh for the density of states, spin-polarised): 2.9 min on 16 vCPUs (AMD EPYC)."]}}